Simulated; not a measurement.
{"material": "amorphous SiO₂/largely crystalline HfO₂ with an oxide layer of 75% Lu and 25% Gd", "family": "dipole layers between amorphous silica and largely crystalline hafnia", "design": {"dopant": "Lu", "codopant": "Gd", "share": 25}, "added_cations_1e14_per_cm2": {"Gd": 1.81, "Lu": 5.44}, "method": "Learned potentials made this structure. NEP89 quenched the two films, and PET-MAD relaxed them, and then, with every mass set to 25 u, melted the middle of the stack at 5000 K, held it at 3200 K for 4.5 ps, cooled it to 1400 K in 9 ps and then to 100 K, and relaxed it. r²SCAN in VASP at 420 eV (PAW, Γ point, dipole correction) then relaxed it for up to 12 steps, towards 0.12 eV/Å. Atoms tagged 0 stayed where the potentials put them, and those tagged 2 moved as one body. A threshold shift is the vacuum step of a blank, which is the same stack with a layer of HfO₂, less this stack's. The learned potential is poor for open 4f shells, so it melted Y in place of Gd, and only the DFT relaxation tells the two apart. There Gd is trivalent, with its 4f electrons held in the core, so their levels are left out of the gap. Our DFT code has no PAW file of Eu, Gd or Yb with 4f in the core, so VASP calculated these cells. The undoped ones are our DFT code's.", "check_against_measurements": "This method missed its check: for six elements, differences between mean shifts were 0.32 V off, where 0.25 was allowed and predicting no change gives 0.44. That supports a large change's direction, and not its size. The other quantities are unchecked. Measured with Gd alone, in other stacks: about −0.35 V from a cap of unknown dose, though +0.11 V without the gate's silicon overlayer (Caraveo-Frescas et al., Applied Physics Letters, 2012). No measured shift was compared for Lu.", "limits": "There is no silicon channel, gate metal or fixed charge, and the layer was put at the interface by hand. The potentials have no explicit long-range electrostatics. PET-MAD's energies favour large dipoles more than r²SCAN's do, so it probably exaggerates differences between layers. The slab's free faces can set its gap. The melt's height is fixed by an assumed volume for each oxide, which the added thickness mostly repeats.", "note": "This is one small glass. Its step scatters from glass to glass by 0.6 to 1.2 V, depending on the layer, so only the mean of many is a prediction. A state's shares are of its weight inside VASP's PAW spheres, and another division would give other shares.", "zero_of_the_shifts": "The blank only adds HfO₂ to HfO₂, which should shift nothing, yet its vacuum step lies 0.26 ± 0.05 V from that of the stack with no layer, for an unknown cause. So the zero of these shifts is unsure by about that much, and those from the blank were mostly more negative than the measured ones.", "threshold_shift_of_all_cells_V": {"mean": -0.373, "standard_error": 0.072, "cells": 128, "mean_from_the_stack_with_no_layer": -0.108}, "r2SCAN": {"vacuum_step_hafnia_less_silica_eV": 0.368, "slab_gap_eV": 4.415, "highest_filled_state_shares": {"Si": 0.0, "O": 0.9, "Hf": 0.06, "Lu": 0.04, "Gd": 0.0}, "lowest_empty_state_shares": {"Si": 0.07, "O": 0.26, "Hf": 0.12, "Lu": 0.13, "Gd": 0.41}, "threshold_shift_V": -0.765, "largest_force_left_eV_per_angstrom": 0.853, "dopants": {"Gd": {"effective_coordination_number": 4.91, "oxygen_bond_angstrom": 2.312, "share_of_its_oxygens_on_Si": 0.5, "share_of_its_oxygens_on_Hf": 0.4}, "Lu": {"effective_coordination_number": 6.03, "oxygen_bond_angstrom": 2.231, "share_of_its_oxygens_on_Si": 0.46, "share_of_its_oxygens_on_Hf": 0.54}}, "Si_O_Si_bridges": 40, "oxygens_on_one_Si": 16, "O_O_bonds": 0}, "structure_from_the_learned_potentials": {"cell_angstrom": [10.5, 10.5, 30.0], "elements": "Si O O Si Si Si Si O O Si Si O Si O O O O O O Si O O Si O O O O Si O Si O Si O O O O O O Si O O O Si O Si O Si Si O Si O Si Si O O Si O O O O O O O Si O Si O O O O O O O O O O Hf O O O O O O Hf Hf O Hf Hf Hf Hf O Hf O O Hf Hf Hf O O O O O O Hf Hf O O O O O O O Hf O O Hf O O O O O Hf O Hf O O O O O O O Hf O Hf O Hf Hf O O O Hf O Hf Hf Lu Gd O O Lu O O O Lu Gd O Lu O O O O Lu O O Lu", "tags": "11100111110010101000110110011010100010101011100001110010100110110111010111121121121111111211121121112122112111212211122121112212122112112111221111111111111111111111", "positions_angstrom": [[0.04, 4.782, 14.982], [3.605, 4.199, 10.696], [0.767, 7.56, 10.946], [3.596, 3.694, 6.57], [5.059, 10.08, 8.39], [5.894, 3.281, 14.373], [0.902, 7.639, 14.489], [7.211, 7.077, 15.651], [9.089, 4.451, 15.539], [10.444, 6.164, 10.829], [6.963, 6.134, 8.158], [6.933, 4.547, 8.448], [9.888, 0.684, 11.238], [4.485, 0.013, 5.18], [9.002, 6.388, 11.506], [4.47, 0.942, 7.694], [10.415, 9.924, 12.151], [0.477, 1.61, 7.837], [4.698, 9.013, 7.243], [1.615, 8.083, 7.029], [2.426, 3.297, 12.775], [10.262, 5.89, 9.271], [4.222, 6.594, 6.523], [0.286, 2.049, 11.71], [7.911, 4.17, 10.655], [10.227, 4.294, 7.18], [6.672, 10.283, 8.557], [1.139, 8.887, 11.798], [4.024, 0.961, 11.893], [5.058, 1.201, 6.177], [6.177, 9.509, 15.856], [3.952, 9.093, 5.779], [10.009, 0.201, 9.706], [4.401, 7.62, 5.243], [2.312, 8.982, 5.82], [0.42, 6.954, 6.957], [1.244, 4.635, 16.093], [8.428, 6.353, 7.455], [3.035, 3.37, 9.395], [5.656, 6.439, 7.266], [8.449, 1.014, 11.898], [4.059, 3.789, 8.118], [3.313, 0.422, 10.579], [2.89, 1.76, 9.729], [7.193, 3.29, 9.411], [4.502, 2.638, 5.726], [7.608, 0.792, 7.658], [0.862, 3.185, 7.654], [8.03, 2.126, 8.529], [7.562, 5.76, 11.048], [1.724, 1.232, 15.143], [0.845, 3.465, 12.325], [9.959, 5.845, 7.696], [2.048, 3.235, 6.554], [6.611, 5.878, 12.333], [10.395, 0.1, 8.091], [7.016, 6.644, 9.734], [1.39, 3.783, 9.081], [3.802, 5.15, 5.922], [4.357, 9.932, 9.808], [2.138, 9.872, 10.99], [8.996, 0.065, 7.229], [0.216, 6.197, 14.191], [3.759, 4.208, 12.315], [0.916, 9.347, 7.83], [5.231, 9.56, 14.521], [6.026, 2.463, 10.128], [1.684, 8.276, 13.199], [6.688, 1.162, 6.342], [0.661, 4.848, 11.528], [2.917, 7.122, 7.438], [3.708, 9.902, 15.057], [3.556, 7.452, 21.257], [3.632, 10.235, 20.865], [6.253, 1.612, 19.968], [6.709, 0.245, 24.82], [5.642, 6.415, 14.035], [9.371, 2.297, 20.06], [8.638, 6.021, 23.18], [1.215, 3.78, 20.207], [0.78, 8.364, 20.149], [9.903, 3.981, 22.438], [4.92, 2.364, 15.286], [7.774, 5.443, 16.782], [0.298, 4.592, 18.572], [0.102, 3.578, 13.792], [10.308, 0.811, 18.782], [4.722, 3.433, 18.823], [0.189, 2.365, 21.542], [5.236, 5.822, 23.689], [9.034, 7.625, 21.086], [5.551, 2.27, 21.832], [5.401, 8.295, 13.571], [3.549, 9.413, 23.648], [5.55, 6.246, 20.101], [10.276, 5.931, 21.874], [7.575, 7.6, 22.474], [2.836, 9.025, 18.164], [9.285, 6.793, 17.316], [8.04, 1.06, 18.265], [6.621, 4.823, 24.664], [0.303, 2.657, 17.821], [0.341, 7.522, 22.944], [5.469, 9.864, 23.629], [2.526, 7.6, 19.551], [6.45, 8.237, 20.666], [7.382, 2.688, 22.73], [6.251, 6.037, 21.969], [6.276, 4.129, 20.127], [5.41, 10.009, 18.465], [1.96, 2.484, 22.564], [3.894, 5.016, 20.016], [2.713, 0.556, 22.392], [6.034, 7.892, 23.8], [6.269, 4.672, 15.063], [6.984, 10.081, 19.835], [7.215, 2.573, 13.766], [6.354, 0.277, 22.012], [4.594, 4.108, 22.666], [8.373, 0.512, 15.591], [3.482, 6.553, 24.192], [2.875, 4.091, 21.538], [3.874, 2.451, 20.496], [9.507, 7.908, 19.02], [8.517, 9.279, 23.091], [9.861, 0.813, 22.535], [10.421, 8.818, 14.999], [8.873, 2.408, 24.769], [8.797, 4.346, 18.229], [1.809, 5.647, 22.157], [4.429, 1.299, 23.216], [7.713, 2.937, 19.166], [3.489, 4.215, 17.393], [8.151, 0.937, 23.65], [9.075, 9.957, 20.094], [10.171, 9.334, 21.826], [8.275, 4.064, 23.865], [6.601, 6.166, 18.359], [1.04, 0.769, 20.452], [4.138, 1.754, 17.803], [2.432, 7.68, 22.947], [1.427, 9.611, 22.696], [3.498, 0.242, 18.992], [3.008, 6.062, 16.811], [6.294, 1.499, 11.955], [6.334, 1.077, 16.808], [5.654, 0.374, 13.696], [1.938, 7.492, 15.724], [5.743, 7.959, 17.327], [3.938, 5.549, 13.151], [4.998, 3.247, 12.908], [10.015, 5.893, 19.874], [2.157, 2.513, 16.781], [9.127, 1.675, 14.11], [1.776, 0.708, 17.885], [8.594, 8.902, 16.159], [6.427, 3.265, 17.572], [4.569, 6.753, 15.821], [10.267, 9.472, 17.687], [1.622, 6.224, 18.355], [1.679, 9.721, 16.306], [7.699, 8.736, 18.248], [4.182, 6.932, 18.442], [3.54, 1.275, 13.955]]}, "structure_after_r2SCAN": {"cell_angstrom": [10.5, 10.5, 30.0], "elements": "Si O O Si Si Si Si O O Si Si O Si O O O O O O Si O O Si O O O O Si O Si O Si O O O O O O Si O O O Si O Si O Si Si O Si O Si Si O O Si O O O O O O O Si O Si O O O O O O O O O O Hf O O O O O O Hf Hf O Hf Hf Hf Hf O Hf O O Hf Hf Hf O O O O O O Hf Hf O O O O O O O Hf O O Hf O O O O O Hf O Hf O O O O O O O Hf O Hf O Hf Hf O O O Hf O Hf Hf Lu Gd O O Lu O O O Lu Gd O Lu O O O O Lu O O Lu", "tags": "11100111110010101000110110011010100010101011100001110010100110110111010111121121121111111211121121112122112111212211122121112212122112112111221111111111111111111111", "positions_angstrom": [[-0.13, 4.834, 14.88], [3.585, 4.242, 10.64], [0.666, 7.686, 10.862], [3.596, 3.694, 6.57], [5.059, 10.08, 8.39], [5.64, 3.312, 14.349], [0.765, 7.66, 14.422], [7.073, 7.079, 15.494], [8.891, 4.485, 15.362], [10.418, 6.242, 10.807], [6.963, 6.134, 8.158], [6.933, 4.547, 8.448], [9.81, 0.781, 11.217], [4.485, 0.013, 5.18], [8.976, 6.397, 11.501], [4.47, 0.942, 7.694], [10.37, 10.047, 12.142], [0.477, 1.61, 7.837], [4.698, 9.013, 7.243], [1.615, 8.083, 7.029], [2.366, 3.292, 12.682], [10.251, 5.898, 9.262], [4.222, 6.594, 6.523], [0.218, 2.165, 11.557], [7.875, 4.186, 10.663], [10.227, 4.294, 7.18], [6.672, 10.283, 8.557], [1.056, 8.972, 11.768], [3.997, 1.017, 11.829], [5.058, 1.201, 6.177], [5.934, 9.455, 15.786], [3.952, 9.093, 5.779], [9.976, 0.229, 9.697], [4.401, 7.62, 5.243], [2.312, 8.982, 5.82], [0.42, 6.954, 6.957], [1.019, 4.686, 16.048], [8.428, 6.353, 7.455], [3.026, 3.376, 9.377], [5.656, 6.439, 7.266], [8.382, 1.122, 11.919], [4.059, 3.789, 8.118], [3.291, 0.439, 10.533], [2.874, 1.764, 9.668], [7.181, 3.286, 9.419], [4.502, 2.638, 5.726], [7.608, 0.792, 7.658], [0.862, 3.185, 7.654], [8.03, 2.126, 8.529], [7.527, 5.782, 11.053], [1.458, 1.251, 15.008], [0.788, 3.542, 12.237], [9.959, 5.845, 7.696], [2.048, 3.235, 6.554], [6.548, 5.926, 12.309], [10.395, 0.1, 8.091], [7.008, 6.657, 9.722], [1.39, 3.783, 9.081], [3.802, 5.15, 5.922], [4.299, 9.901, 9.774], [2.092, 9.948, 10.998], [8.996, 0.065, 7.229], [0.081, 6.234, 14.079], [3.688, 4.252, 12.257], [0.916, 9.347, 7.83], [4.994, 9.56, 14.463], [6.028, 2.43, 10.128], [1.554, 8.316, 13.155], [6.688, 1.162, 6.342], [0.711, 4.967, 11.49], [2.917, 7.122, 7.438], [3.466, 9.917, 14.98], [3.287, 7.472, 21.187], [3.248, 10.195, 20.71], [6.032, 1.648, 19.86], [6.435, 0.276, 24.7], [5.496, 6.478, 14.016], [9.146, 2.354, 19.916], [8.365, 6.053, 23.06], [0.975, 3.819, 20.094], [0.537, 8.398, 20.062], [9.629, 4.012, 22.318], [4.51, 2.458, 15.126], [7.612, 5.477, 16.699], [0.102, 4.648, 18.472], [0.03, 3.658, 13.682], [10.108, 0.859, 18.681], [4.506, 3.452, 18.722], [-0.081, 2.401, 21.438], [4.962, 5.853, 23.569], [8.776, 7.656, 20.966], [5.292, 2.317, 21.725], [5.242, 8.327, 13.491], [3.275, 9.444, 23.528], [5.351, 6.236, 19.969], [10.008, 5.967, 21.769], [7.301, 7.631, 22.353], [2.622, 9.072, 18.049], [9.11, 6.834, 17.198], [7.83, 1.1, 18.134], [6.347, 4.854, 24.543], [0.141, 2.699, 17.704], [0.067, 7.554, 22.824], [5.195, 9.895, 23.509], [2.308, 7.701, 19.476], [6.218, 8.271, 20.514], [7.109, 2.719, 22.61], [5.982, 6.079, 21.841], [6.062, 4.156, 20.003], [5.196, 10.046, 18.35], [1.687, 2.516, 22.444], [3.689, 5.026, 19.931], [2.439, 0.588, 22.272], [5.76, 7.923, 23.68], [6.02, 4.704, 15.021], [6.77, 10.115, 19.698], [6.98, 2.547, 13.884], [6.08, 0.308, 21.892], [4.321, 4.14, 22.546], [8.163, 0.368, 15.42], [3.208, 6.584, 24.071], [2.608, 4.128, 21.42], [3.626, 2.455, 20.383], [9.299, 7.943, 18.922], [8.244, 9.31, 22.971], [9.588, 0.844, 22.415], [10.256, 8.805, 14.944], [8.6, 2.44, 24.649], [8.616, 4.34, 18.066], [1.536, 5.679, 22.037], [4.155, 1.33, 23.096], [7.478, 2.958, 19.022], [3.246, 4.255, 17.338], [7.877, 0.968, 23.53], [8.853, 9.998, 19.98], [9.899, 9.363, 21.733], [8.001, 4.095, 23.744], [6.416, 6.194, 18.236], [0.785, 0.844, 20.329], [3.931, 1.808, 17.681], [2.158, 7.712, 22.827], [1.154, 9.643, 22.576], [3.306, 0.309, 18.863], [2.86, 6.126, 16.794], [6.191, 1.554, 12.011], [6.196, 1.098, 16.58], [5.443, 0.414, 13.719], [1.782, 7.497, 15.667], [5.551, 8.0, 17.293], [3.825, 5.572, 13.123], [4.96, 3.326, 12.79], [9.775, 5.929, 19.748], [1.984, 2.537, 16.632], [9.03, 1.829, 14.202], [1.58, 0.752, 17.756], [8.414, 8.822, 16.051], [6.19, 3.289, 17.45], [4.415, 6.812, 15.786], [10.072, 9.513, 17.593], [1.447, 6.286, 18.312], [1.477, 9.72, 16.236], [7.502, 8.779, 18.113], [3.989, 7.008, 18.412], [3.285, 1.24, 13.836]]}, "run_times": ["melt and quench of 2 cells with the learned potential PET-MAD, 64 runs (164 atoms): 4,223 to 5,994 s each on 4 vCPUs (AMD EPYC).", "r²SCAN relaxation in VASP, 128 runs (164 atoms): 2,207 to 19,687 s each on 16 vCPUs (AMD EPYC, Intel Xeon).", "HSE06 single point in VASP, 4 runs (164 atoms): 1,446 to 2,193 s each on 16 vCPUs (AMD EPYC)."]}